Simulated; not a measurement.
{"formula": "MgSb2Se4", "space_group": "C2/m", "property": "refractive index and optical absorption", "method": {"name": "r²SCAN+rVV10 by independent particles, moved to HSE06's gap, without excitons, local fields, phonons or spin–orbit coupling", "program": "dft", "known_error": "In our tests on 54 crystals with direct gaps over 1.2 eV, it missed the refractive index measured below the gap by 3% on average, while Abbe numbers were about a quarter too high, and absorption near the edge was often only half the measured."}, "notes": ["Local fields would lower the index and the absorption most for light polarised perpendicular to its chains. If p, d or f levels of Sb form a band edge, spin–orbit coupling mixes them, which can shrink the spread between polarisations.", "The onsets share the error of HSE06's gap. In our tests on 150 semiconductors to which it gave 1 to 4 eV, HSE06 missed the measured gap by 0.3 eV on average, and was up to about 1 eV too narrow in ionic ones.", "Coordinates of k are in the reciprocal axes of the conventional cell.", "The remaining notes are on the crystal's structure and ground state.", "Without spin–orbit coupling, a narrow gap in r²SCAN+rVV10 of a compound of Sb, Te, Hg or Tl can be too wide as well as too narrow."], "caution": "Some of these results are doubtful; see the notes after them.", "values": {"refractive_index_at_long_wavelengths": 3.08, "electronic_permittivity": 9.46, "refractive_index_at_589_nm": 3.68, "refractive_index_at_589_nm_by_polarisation": {"at 46° from a": 3.23, "at 33° from c": 3.81, "along b": 3.97}, "birefringence_at_long_wavelengths": 0.381, "birefringence_at_589_nm": 0.742, "abbe_number": null, "onset_of_direct_absorption_at_1_per_μm_eV": 1.7, "onset_above_band_gap_eV": 0.43, "onset_of_direct_absorption_at_10_per_μm_eV": 2.51, "direct_absorption_at_589_nm_per_μm": 4.4, "efficiency_of_an_ideal_solar_cell_0.5_μm_thick_by_direct_absorption_percent": 20.5}, "structure": {"cell": {"a": 13.222, "b": 3.961, "c": 7.781, "beta": 103.13}, "sites": [["Mg", "2a", 0, 0, 0], ["Sb", "4i", 0.2646, 0, 0.7604], ["Se", "4i", 0.1194, 0, 0.3365], ["Se", "4i", 0.3784, 0, 0.0831]], "relaxed_in": "r²SCAN+rVV10", "starting_structure": "a guess, made by putting other elements into another crystal's structure, and relaxing or resizing it with learned potentials"}, "ground_state": {"method": "r²SCAN+rVV10", "program": "dft", "energy_above_hull_meV_per_atom": 9, "magnetic_order": "none"}, "notes_on_the_results": {"notes": ["Every transition is moved up by 0.34 eV, which makes the least direct gap 1.55 eV, as in HSE06. The band gap in HSE06 is 1.27 eV, and without phonons nothing is absorbed between the two.", "The transition across r²SCAN+rVV10's least direct gap, at the zone-boundary point k = (1, 0, 0), is allowed: its Kane energy 2|p|²/m is 1.01 eV, as a mean over polarisations.", "Some polarisation reaches 1 per μm at 1.57 eV, and at 2.11 eV all of them do, a spread of 0.54 eV. The first polarisation lies at 15° from a and the last along b, 90° apart.", "Up to 9 eV, the mean ε₂, smoothed, has a peak of 18 at 4.2 eV.", "Light of 589 nm lies above the direct gap, so the index there is the real part of a complex one, which we haven't tested and which can change fast with the wavelength. The mean index rises by 0.4815 from 656 to 486 nm, for an Abbe number of 5.6, which doesn't count, since the crystal absorbs at or near those wavelengths.", "Sunlight (AM1.5G) offers 36.8 mA/cm² above the band gap of 1.27 eV, of which a film 500 nm thick on a mirror, with no reflection at its front, absorbs 23.2 by direct transitions. With only the radiative loss of a perfect absorber with that gap, a film's efficiency would be 20.5%.", "Spin–orbit coupling, which is left out, narrows the least direct gap by 0.07 eV, and may move the onsets by as much."]}, "run_times": {"this_property": ["HSE06 single point with band energies (7 atoms, 80 k-points, bands at 2 k-points): 32 s on 16 vCPUs (AMD EPYC).", "r²SCAN+rVV10 single point with independent-particle optics, 2 runs (7 atoms, 96 k-points): 25 s (1 k-point for the optics, 12 empty bands) and 5.5 min (36 empty bands) on 4 vCPUs (AMD EPYC).", "Together these used 32 vCPU-minutes."]}}